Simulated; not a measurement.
{"formula": "Eu2B5O9Br", "space_group": "Pnn2", "property": "refractive index and optical absorption", "method": {"name": "r²SCAN by independent particles, moved to HSE06's gap, without excitons, local fields, phonons or spin–orbit coupling", "program": "dft", "known_error": "We have no test on magnets, and in our tests on 54 other crystals with direct gaps over 1.2 eV, it missed the refractive index measured below the gap by 3% on average."}, "notes": ["The onsets share the error of HSE06's gap. In our tests on three rock-salt chalcogenides of divalent europium, HSE06's gap was 1 to 1.5 eV narrower than the measured one, and we have no test on its other compounds.", "The remaining notes are on the crystal's structure and ground state.", "r²SCAN can make the volume of a compound of divalent Eu 5% too small.", "r²SCAN puts europium's filled 4f states too high, so the real gap may be much wider than r²SCAN's.", "r²SCAN can choose the wrong magnetic order, or give one to a crystal that really has none."], "caution": "Some of these results are doubtful; see the notes after them.", "values": {"refractive_index_at_long_wavelengths": 1.7, "electronic_permittivity": 2.88, "refractive_index_at_589_nm": 1.72, "refractive_index_at_589_nm_by_polarisation": {"along a": 1.73, "along b": 1.74, "along c": 1.71}, "birefringence_at_long_wavelengths": 0.021, "birefringence_at_589_nm": 0.03, "abbe_number": 33, "onset_of_direct_absorption_at_1_per_μm_eV": 3.8, "onset_above_band_gap_eV": 0.44, "onset_of_direct_absorption_at_10_per_μm_eV": 4.0, "direct_absorption_at_589_nm_per_μm": 0, "efficiency_of_an_ideal_solar_cell_0.5_μm_thick_by_direct_absorption_percent": 0.5}, "structure": {"cell": {"a": 11.377, "b": 11.508, "c": 6.48}, "sites": [["Eu", "4c", 0.0519, 0.2454, 0], ["Eu", "4c", 0.2376, 0.4665, 0.3444], ["B", "4c", 0.0015, 0.7502, 0.4687], ["B", "4c", 0.1734, 0.7248, 0.6963], ["B", "4c", 0.2006, 0.813, 0.3444], ["B", "4c", 0.2212, 0.2048, 0.5282], ["B", "4c", 0.2365, 0.0358, 0.3054], ["O", "4c", 0.0459, 0.715, 0.6533], ["O", "4c", 0.0725, 0.7924, 0.3158], ["O", "4c", 0.1158, 0.2622, 0.4249], ["O", "4c", 0.1799, 0.7535, 0.9143], ["O", "4c", 0.2125, 0.0763, 0.4977], ["O", "4c", 0.2282, 0.2214, 0.7479], ["O", "4c", 0.228, 0.8148, 0.5662], ["O", "4c", 0.2319, 0.9231, 0.244], ["O", "4c", 0.2318, 0.6122, 0.65], ["Br", "2a", 0, 0, 0.8669], ["Br", "2b", 0, 0.5, 0.1278]], "relaxed_in": "r²SCAN", "starting_structure": "a calculated one from the Materials Project"}, "ground_state": {"method": "r²SCAN", "program": "dft", "energy_above_hull_meV_per_atom": 0, "magnetic_order": "ferromagnetic"}, "notes_on_the_results": {"notes": ["Every transition is moved up by 2.20 eV, which makes the least direct gap 3.36 eV, as in HSE06. That is also its band gap.", "The transition across r²SCAN's least direct gap, at Γ, is forbidden or nearly so: its Kane energy 2|p|²/m is under 0.01 eV. No transition at that point up to 3.0 eV higher has a mean Kane energy of 1 eV.", "Direct absorption that is under 1 per μm, but can still matter in a thick piece, begins at the least direct gap of 3.36 eV.", "Some polarisation reaches 1 per μm at 3.75 eV, and at 3.84 eV all of them do, a spread of 0.09 eV. By axis, it is first reached at 3.75 eV along a, 3.83 eV along b and 3.84 eV along c.", "Up to 10 eV, the mean ε₂, smoothed by 0.1 eV, has peaks of 0.94 at 4.1 eV and 0.49 at 5.7 eV.", "The shift exceeds the gap that it corrects, so the strength of the absorption near the edge is uncertain. Where that absorption is strong, the index is uncertain too, even at long wavelengths. In a magnet one shift for all transitions is crude, and those within an ion's own shell, which colour many such crystals, are missing. r²SCAN misplaces the f levels of Eu, so the transitions from or to them are unreliable."]}, "run_times": {"this_property": ["HSE06 single point with band energies (68 atoms, 8 k-points, bands at 4 k-points, spin-polarised): 1.9 min on 32 vCPUs (AMD EPYC).", "r²SCAN single point with independent-particle optics (68 atoms, 54 k-points, 532 bands, k·p interpolation between the k-points, spin-polarised): 6.4 min on 16 vCPUs (AMD EPYC).", "r²SCAN single point with independent-particle optics (68 atoms, 54 k-points, 1 k-point for the optics, 180 empty bands, spin-polarised): 8.1 min on 16 vCPUs (AMD EPYC).", "Together these used 4.9 vCPU-hours."]}}